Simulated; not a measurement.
{"formula": "Y3Ag3TiS8", "space_group": "R-3m", "property": "Seebeck coefficient against doping and temperature", "of": {"carriers": "electrons"}, "method": {"name": "Boltzmann equation at a constant relaxation time, on r²SCAN's bands with spin–orbit coupling", "program": "The DFT code and BoltzTraP2 26.3.1", "known_error": "In our tests on 18 doped crystals with gaps under 1 eV in r²SCAN, it missed 76 measured coefficients by 24 μV/K in the median, and nine in ten by under 100."}, "notes": ["BoltzTraP2 interpolated the bands from 251 k-points that symmetry leaves distinct, and misses further points near the edges by about 1 meV.", "Each mass is that of one parabolic band with as many electrons and the same conductivity or Seebeck coefficient. Those are of the electrons alone, and count the undoped crystal's own among them.", "The values without an axis are for grains of all orientations side by side.", "While one sign of carrier conducts, the coefficient depends on how the relaxation time changes with energy, and not on its length. The second set of values has scattering in proportion to the density of states, which in doped crystals missed measurements by more, nearly always falling short, and sometimes had the wrong sign.", "Doping only moves the Fermi level in the static crystal's bands, which is crude at 10²¹ per cm³. Phonon drag and polarons are left out, and whether the crystal can be so doped or so heated isn't calculated.", "The remaining notes are on the crystal's structure and ground state.", "r²SCAN puts Cu's and Ag's filled d levels too high, so such a compound's gap is typically 0.6 to 1.1 eV too narrow, and can close."], "caution": "Some of these results are doubtful; see the notes after them.", "values": {"net_doping_per_cm3": [1e+18, 1e+19, 1e+20, 1e+21], "seebeck_coefficient_microvolt_per_K": {"300 K": [-713, -514, -318, -135], "600 K": [-699, -580, -383, -186], "900 K": [394, -130, -401, -210]}, "seebeck_coefficient_with_scattering_by_density_of_states_microvolt_per_K": {"300 K": [-638, -440, -248, -88], "600 K": [-440, -534, -340, -151], "900 K": [534, 313, -346, -185]}, "seebeck_coefficient_by_axis_microvolt_per_K": {"a": {"300 K": [-716, -518, -322, -139], "600 K": [-720, -583, -386, -189], "900 K": [334, -212, -404, -211]}, "c": {"300 K": [-699, -501, -305, -119], "600 K": [-612, -567, -371, -175], "900 K": [509, 113, -386, -205]}}, "conductivity_over_relaxation_time_1e18_per_ohm_m_s": {"300 K": [0.012, 0.12, 1.2, 10], "600 K": [0.0083, 0.079, 0.78, 7.0], "900 K": [0.12, 0.097, 0.57, 5.2]}, "conductivity_over_relaxation_time_by_axis_1e18_per_ohm_m_s": {"a": {"300 K": [0.014, 0.14, 1.4, 12], "600 K": [0.01, 0.096, 0.95, 8.6], "900 K": [0.12, 0.11, 0.7, 6.4]}, "c": {"300 K": [0.0077, 0.077, 0.75, 5.9], "600 K": [0.0049, 0.045, 0.44, 3.8], "900 K": [0.12, 0.073, 0.31, 2.8]}}, "undoped_seebeck_coefficient_microvolt_per_K": {"600 K": 558, "900 K": 435}, "undoped_seebeck_coefficient_with_scattering_by_density_of_states_microvolt_per_K": {"600 K": 770, "900 K": 536}, "undoped_seebeck_coefficient_by_axis_microvolt_per_K": {"a": {"600 K": 477, "900 K": 386}, "c": {"600 K": 708, "900 K": 526}}, "undoped_conductivity_over_relaxation_time_1e18_per_ohm_m_s": {"600 K": 0.0045, "900 K": 0.13}, "undoped_conductivity_over_relaxation_time_by_axis_1e18_per_ohm_m_s": {"a": {"600 K": 0.0044, "900 K": 0.13}, "c": {"600 K": 0.0047, "900 K": 0.14}}, "undoped_carriers_of_each_sign_per_cm3": {"600 K": 9.8e+16, "900 K": 3.3e+18}, "fermi_level_above_the_conduction_band_bottom_eV": {"300 K": [-0.15, -0.09, -0.03, 0.04], "600 K": [-0.37, -0.25, -0.13, 0.0], "900 K": [-0.5, -0.41, -0.24, -0.05]}, "conductivity_mass_in_electron_masses": {"300 K": [2.3, 2.3, 2.4, 2.8], "600 K": [3.6, 3.6, 3.6, 4.0], "900 K": [4.9, 4.9, 5.0, 5.4]}, "seebeck_mass_in_electron_masses": {"300 K": [5.5, 5.5, 5.5, 5.3], "600 K": [4.6, 4.6, 4.6, 4.2], "900 K": [3.8, 3.8, 3.7, 3.5]}, "highest_power_factor_over_relaxation_time_1e10_W_per_m_K2_s": {"300 K": 20, "600 K": 24, "900 K": 23}, "doping_at_that_power_factor_per_cm3": {"300 K": 6e+20, "600 K": 9e+20, "900 K": 1e+21}, "seebeck_coefficient_at_that_power_factor_microvolt_per_K": {"300 K": -173, "600 K": -193, "900 K": -210}, "gap_of_these_bands_eV": 0.9}, "structure": {"cell": {"a": 7.798, "c": 18.936}, "sites": [["Ag", "9d", 0.5, 0, 0.5], ["Y", "9e", 0.5, 0, 0], ["Ti", "3a", 0, 0, 0], ["S", "6c", 0, 0, 0.2527], ["S", "18h", 0.1522, 0.8478, 0.0742]], "relaxed_in": "r²SCAN", "starting_structure": "a calculated one from the Alexandria database"}, "ground_state": {"method": "r²SCAN", "program": "dft", "energy_above_hull_meV_per_atom": 65, "magnetic_order": "none"}, "notes_on_the_results": {"notes": ["The undoped crystal's own electrons and holes change the coefficient by 10 μV/K or more up to 10¹⁸ per cm³ at 600 K and up to 10¹⁹ at 900 K, and the second set's often at heavier doping and lower temperature too. Those values, of which some even have their sign reversed, hang on the gap, and on giving electrons and holes the same relaxation time. r²SCAN usually makes a gap too narrow. HSE06 gives these bands a gap of 1.70 eV.", "The bands have a gap of 0.90 eV, against a gap of 0.90 eV without spin–orbit coupling.", "Within 0.3 eV of their bottom, the conduction bands have minima at the zone-boundary point k = (0, 0, 1.5) (one valley), at the zone-boundary point k = (0, 0.5, 1) (3 valleys), at Γ (one valley, shared by 2 bands, 0.02 eV higher) and at Γ (one valley, 0.09 eV higher). Here k is in the reciprocal axes of the conventional cell. Valleys with a barrier of under 15 meV between them count as one.", "The undoped values hang on the gap, and the coefficient above all on the assumption that electrons and holes have the same relaxation time. At 600 K they hold only for a perfect crystal, since a real one's defects can outnumber so few carriers. At 300 K the gap is too wide for the sums to give them.", "The highest power factor is sought among the dopings of 10¹⁷ to 10²¹ per cm³ that give the coefficient the carriers' own sign, and leave the Fermi level within 0.5 eV of the gap. At 900 K it is still rising at one of those limits."]}, "run_times": {"this_property": ["r²SCAN+SOC single point with band energies, 3 runs (15 atoms, 4×4×4 k-mesh): from 24 s (bands at 19 k-points) to 1.7 min (bands at 128 k-points) on 16 vCPUs (Intel Xeon), summing to 3.1 min.", "BoltzTraP2, band interpolation and Boltzmann transport (15 atoms, 10 bands, 251 irreducible k-points): 4 s on 4 vCPUs (Intel Xeon).", "BoltzTraP2, band interpolation and search for valleys (15 atoms, 10 bands, 251 irreducible k-points): 3 s on 4 vCPUs (Intel Xeon).", "Together these used 50 vCPU-minutes."]}}